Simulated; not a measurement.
{"material": "amorphous Zr₅₅Si₃₇La₈ oxide", "nominal_atomic_percent": {"La": 2.7, "O": 66.22, "Si": 12.5, "Zr": 18.58}, "how_its_cells_were_made": "The learned potential PET-MAD-S 1.6 cooled 6 melts of about 101 atoms (starting temperature 3500 to 4300 K) at 77 to 95 K/ps, with its pressure corrected to DFT's, to 45% of their starting temperature, and then to 300 K in a few ps. VASP, in r²SCAN+rVV10 without spin, then relaxed each glass's atoms and volume at 0 K. Springs kept the hot anions from pairing. So fast a quench leaves more disorder than a real glass has, and the composition may really crystallise or unmix.", "cell": "Number 6 of 6. One cell's values scatter about the glass's.", "atoms_in_the_cell": {"La": 2, "O": 67, "Si": 13, "Zr": 19}, "structure": {"method": "A learned potential's quench, last relaxed in r²SCAN+rVV10 by our DFT code.", "cubic_cell_side_angstrom": 10.923, "positions_angstrom": {"La": [[8.61, 4.12, 0.99], [5.48, 1.09, 10.86]], "O": [[5.72, 9.4, 9.27], [6.96, 8.5, 2.82], [3.45, 5.99, 6.13], [1.8, 3.13, 1.21], [9.81, 3.13, 9.8], [3.76, 5.1, 8.94], [10.23, 0.88, 4.35], [7.41, 4.1, 5.19], [7.52, 8.63, 5.42], [1.61, 3.05, 6.28], [8.24, 2.62, 3.2], [2.89, 0.87, 10.75], [8.69, 0.85, 9.0], [5.68, 6.49, 1.75], [10.52, 1.75, 7.22], [0.85, 5.29, 7.08], [2.11, 0.14, 8.13], [6.25, 4.04, 2.74], [6.49, 2.58, 9.15], [5.56, 7.6, 6.77], [0.12, 9.47, 8.88], [4.33, 1.17, 8.78], [4.67, 3.0, 6.62], [3.01, 6.44, 3.55], [5.53, 6.43, 4.36], [1.94, 0.74, 3.08], [8.88, 10.56, 6.74], [3.76, 3.87, 4.27], [6.93, 8.12, 0.28], [7.17, 5.05, 10.64], [1.5, 7.08, 10.91], [10.7, 4.87, 2.08], [2.05, 2.66, 9.1], [1.13, 3.41, 3.84], [4.9, 0.55, 2.03], [4.21, 8.3, 0.28], [7.93, 2.17, 6.87], [10.47, 10.43, 1.93], [6.82, 4.72, 7.46], [0.43, 6.08, 4.73], [5.47, 6.83, 9.33], [9.44, 4.34, 7.05], [8.84, 6.23, 4.87], [1.97, 7.41, 8.43], [3.14, 8.56, 6.49], [3.24, 8.9, 3.19], [10.88, 0.87, 10.53], [10.37, 6.98, 9.04], [0.63, 7.8, 2.25], [6.29, 10.77, 7.02], [3.44, 1.27, 5.03], [1.05, 4.96, 9.59], [8.42, 1.5, 0.6], [8.43, 8.94, 9.04], [5.83, 2.12, 4.49], [10.01, 8.56, 0.21], [1.0, 10.48, 5.66], [9.68, 8.55, 3.73], [3.28, 5.54, 1.17], [5.31, 9.65, 4.47], [10.62, 2.21, 1.99], [8.24, 7.06, 7.24], [8.39, 6.45, 1.96], [1.64, 9.63, 0.88], [4.63, 3.41, 10.81], [7.86, 10.7, 3.83], [10.75, 8.34, 6.39]], "Si": [[4.36, 2.62, 5.1], [0.17, 9.06, 1.3], [7.97, 3.81, 6.74], [6.93, 3.19, 3.9], [5.57, 8.16, 10.31], [9.48, 1.58, 10.23], [6.9, 9.41, 4.13], [9.89, 8.56, 9.51], [0.64, 3.51, 2.3], [2.74, 1.17, 9.15], [9.09, 1.06, 7.45], [7.04, 7.35, 1.7], [1.0, 6.59, 9.49]], "Zr": [[3.89, 6.89, 7.87], [3.84, 10.81, 3.44], [4.59, 5.26, 2.79], [1.19, 1.47, 4.98], [10.08, 6.68, 3.23], [2.73, 7.62, 1.5], [5.82, 4.55, 9.42], [7.02, 6.41, 5.78], [10.1, 6.44, 6.55], [4.02, 7.77, 4.84], [1.94, 4.88, 5.29], [9.1, 0.87, 2.63], [0.42, 3.52, 8.04], [1.28, 0.8, 1.09], [1.44, 9.36, 7.38], [2.82, 4.21, 10.6], [7.06, 9.04, 7.62], [9.94, 9.83, 5.15], [5.81, 1.64, 7.53]]}}, "density": {"method": "The volume that VASP's r²SCAN+rVV10 gave after the learned potential's quench.", "known_error": "It was 4% from the measured density (root mean square) in 45 oxide glasses and dense films.", "g_per_cm3": 4.39}, "thermal_conductivity": {"method": "Calculated by the harmonic theory of Allen and Feldman, in r²SCAN+rVV10 without spin, by our plane-wave PAW DFT code. That relaxed the cell's atoms again at its volume, to 0.003 eV/Å, and found its force constants by perturbation theory, at 500 eV and Γ. They were interpolated to 4×4×4 wavevectors, with the long-ranged forces of the Born charges. A mode's diffusivity sums its couplings to the others by the heat flux, and we gave that sum's delta function a Gaussian's standard deviation of 1.2 meV, which is four spacings of the lower half of the modes. The modes have Bose–Einstein statistics, and the structure is frozen at every temperature. Anharmonicity, the long free paths of sound waves, any electrons' heat and a film's interfaces are left out.", "known_error": "It usually reads low, and it failed its check on films. For about 55 bulk oxide glasses at room temperature, it gave a median 0.8 of the measured value, and 0.65 to 1.1 for eight in ten. About a quarter of those were measured as diffusivities, which we multiplied by our own heat capacities. For 19 oxide and nitride films the median was 0.8 too, but that range was 0.5 to 1.6, and it predicted the changes between one laboratory's films no better than assuming none. In–Zn and In–Ga–Zn oxides read 0.45 to 0.75, and no oxide of Hf or Zr could be checked. Other temperatures are nearly unchecked, and the cold values can be much lower still, as Si₃N₄'s was at 100 K.", "cautions": ["Some of these results are doubtful; see the notes after them."], "at_300_k_w_per_m_k": 0.824, "along_x_y_and_z_at_300_k_w_per_m_k": [0.82, 0.812, 0.84], "by_temperature_w_per_m_k": {"100 K": 0.401, "150 K": 0.566, "200 K": 0.682, "250 K": 0.764, "300 K": 0.824, "400 K": 0.902, "500 K": 0.948, "600 K": 0.976}, "notes_on_the_results": {"cautions": ["In this cell, some interpolated modes away from Γ are imaginary, and are left out."]}}, "dielectric_response": {"method": "Perturbation theory in r²SCAN+rVV10 by our DFT code, on a shifted 2×2×2 mesh, with the ions' part from the harmonic modes at Γ. One soft mode can dominate that part in a cell.", "known_error": "These weren't themselves checked against measurements. In 356 oxide cells both constants were a median 2% above those of a method in VASP, whose static constant erred by about 25% against measured oxides. That one was 1.6 to 1.8 times too high for five of nine films with much La or Zr, and only 0.4 to 0.6 of the four highest measured constants, those of Nb₂O₅, SrTa₂O₆, LaLuO₃ and a bismuth borate.", "electronic_dielectric_constant": 3.69, "static_dielectric_constant": 16.8, "mean_born_charges_e": {"La": 4.26, "O": -2.23, "Si": 3.54, "Zr": 4.99}}, "run_times": ["r²SCAN+rVV10 relaxation, perturbation theory with a field and Allen–Feldman sums in our DFT code (101 atoms): 558 s on 16 vCPUs (AMD EPYC)."]}